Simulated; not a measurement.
{"formula": "TiRu3O8", "space_group": "Immm", "property": "surface energy and work function", "of": {"face": "(0 1 1)", "terminations": ["O, with O at 0.08 Å and 2 Ru at 0.97 Å beneath it as cut", "2 O, with TiRu at 0.93 Å beneath it as cut"]}, "method": {"name": "r²SCAN on a slab", "program": "dft", "known_error": "In our r²SCAN tests on four faces of Fe and Ni, work functions were 0.25 to 1.0 eV too low, and Fe's mean surface energy matched measurement; other magnets' are untested."}, "notes": ["Those differ slightly, which adds to the error of any difference between the runs, and can by itself fail a check.", "The slab was started in the crystal's magnetic order, and no other was tried at the face.", "The surface stress is rough: in our test on one face of a metal, it went from 0.8 to 1.9 N/m with the mesh and the thickness.", "The moments are sizes, for each element's outermost atoms, however deep those lie. Each is within a sphere whose radius is about 0.4 of its atom's shortest bond, so a change in that bond at the face changes the value by that alone.", "The cut breaks 11.0 Ru–O (1.90 to 1.96 Å) and 3.7 Ti–O (2.02 Å) bonds per nm², for the two new faces together.", "The slab's two sides differ, so its energy and stress are their means, and any pair of numbers is in the order of the terminations.", "The slab is bare and stoichiometric. A learned potential (PET-OMat) chose its cut and starting positions, from which r²SCAN relaxed it, with its middle held. A reconstruction may have been missed, and no other thickness was tried.", "The remaining notes are on the crystal's structure and ground state.", "Without a U, r²SCAN can turn an insulating oxide or halide with moments into a metal.", "r²SCAN can give a metal moments that are too large, or that the real one lacks, and can choose the wrong order."], "caution": "The crystal's structure or ground state is in some doubt; see the notes after the results.", "structure": {"cell": {"a": 5.901, "b": 6.562, "c": 6.548}, "sites": [["Ti", "2a", 0, 0, 0], ["Ru", "2b", 0, 0.5, 0.5], ["Ru", "4f", 0.2579, 0.5, 0], ["O", "4g", 0, 0.3082, 0], ["O", "4h", 0, 0.2101, 0.5], ["O", "8m", 0.2402, 0, 0.2002]], "relaxed_in": "r²SCAN", "starting_structure": "an ordered model of a disordered alloy, made by putting other elements into a structure from the Materials Project or the Crystallography Open Database and relaxing it with the learned potential PET-OMat", "slab": {"atoms": 72, "thickness_A": 13.9, "surface_cell": {"a": 5.9, "b": 9.27, "gamma": 90.0}}}, "values": {"mean_surface_energy_J_per_m2": 1.5, "work_function_eV": [5.87, 6.15], "mean_tensile_surface_stress_averaged_over_directions_N_per_m": -0.1, "outer_atoms_move_out_from_slab_middle_A": [{"O": 0.04}, {"O": 0.03}], "moment_within_spheres_of_topmost_atoms_μB": [{"Ru": 1.07}, {"Ru": 1.17}], "their_moment_within_spheres_in_the_crystal_μB": [{"Ru": 1.03}, {"Ru": 0.71}]}, "ground_state": {"method": "r²SCAN", "program": "dft", "energy_above_hull_meV_per_atom": 43, "magnetic_order": "antiferromagnetic", "kind_of_order_is_decided_in_this_method": false}, "notes_on_the_results": {"notes": ["The remaining notes are on the crystal's structure and ground state.", "The magnetic order is undecided, since the lowest states are too close to rank with confidence.", "The ground state leaves out spin–orbit coupling, which is strong on Ru, and can change or remove the moments, and with them the order and any gap."]}, "run_times": {"this_property": ["The learned potential PET-OMat, first guess at the structure, which DFT may not use (24 atoms): 9 s on 4 vCPUs (Intel Xeon).", "The learned potential PET-OMat, screening and relaxations of candidate slabs, 4 runs: from 97 s (at most 96 atoms, 1 face) to 4.7 min (at most 96 atoms, 8 faces) on 16 vCPUs, summing to 13 min.", "r²SCAN relaxation in a fixed cell, 2 runs (spin-polarised, cell with vacuum): 3.8 min (48 atoms, 42 k-points, 16 steps) and 6.6 min (72 atoms, 28 k-points, 11 steps) on 16 vCPUs (AMD EPYC).", "r²SCAN single point, 7 runs (spin-polarised): from 52 s (24 atoms, 900 k-points) to 5.5 min (72 atoms, 60 k-points, cell with vacuum) on 16 vCPUs (AMD EPYC), summing to 18 min.", "r²SCAN relaxation in a fixed cell, 2 runs (72 atoms, 30 k-points, spin-polarised, cell with vacuum): 42 min (7 steps) and 57 min (10 steps) on 16 vCPUs (AMD EPYC).", "Together these used 37 vCPU-hours.", "These runs were for 4 cuts of its faces together."]}}